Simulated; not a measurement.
{"formula": "SrGeWO6", "space_group": "P312", "property": "refractive index and optical absorption", "method": {"name": "r²SCAN by independent particles, moved to HSE06's gap, without excitons, local fields, phonons or spin–orbit coupling", "program": "dft", "known_error": "In our tests on 54 crystals with direct gaps over 1.2 eV, it missed the refractive index measured below the gap by 3% on average, while Abbe numbers were about a quarter too high, and absorption near the edge was often only half the measured."}, "notes": ["If p, d or f levels of W form a band edge, spin–orbit coupling mixes them, which can brighten a weak or forbidden transition, though not one that parity forbids.", "The onsets share the error of HSE06's gap. In our tests on 35 oxides of early transition metals to which it gave over 4 eV, HSE06's gap was always wider than the measured one, mostly an edge of absorption, by 1.0 eV on average.", "The remaining notes are on the crystal's structure and ground state.", "In a wide-gap oxide of Ti, V, Nb, Ta, Mo or W, the gap in r²SCAN is typically 0 to 15% below the measured edge of absorption, by our tests."], "caution": "Some of these results are doubtful; see the notes after them.", "structure": {"cell": {"a": 5.102, "c": 5.355}, "sites": [["Sr", "1a", 0, 0, 0], ["Ge", "1d", "1/3", "2/3", 0.5], ["W", "1f", "2/3", "1/3", 0.5], ["O", "6l", 0.0035, 0.3885, 0.6994]], "relaxed_in": "r²SCAN", "starting_structure": "a calculated one from the Open Quantum Materials Database"}, "values": {"refractive_index_at_long_wavelengths": 1.98, "electronic_permittivity": 3.91, "refractive_index_at_589_nm": 2.03, "refractive_index_at_589_nm_by_polarisation": {"across c": 2.06, "along c": 1.95}, "birefringence_at_long_wavelengths": 0.102, "birefringence_at_589_nm": 0.113, "abbe_number": 27, "onset_of_direct_absorption_at_1_per_μm_eV": 4.53, "onset_above_band_gap_eV": 0.48, "onset_of_direct_absorption_at_10_per_μm_eV": 4.92, "direct_absorption_at_589_nm_per_μm": 0, "efficiency_of_an_ideal_solar_cell_0.5_μm_thick_by_direct_absorption_percent": 0.0}, "ground_state": {"method": "r²SCAN", "program": "dft", "energy_above_hull_meV_per_atom": 90, "magnetic_order": "none"}, "notes_on_the_results": {"notes": ["Every transition is moved up by 1.07 eV, which makes the least direct gap 4.15 eV, as in HSE06. The band gap in HSE06 is 4.05 eV, and without phonons nothing is absorbed between the two.", "The transition across r²SCAN's least direct gap, at Γ, is forbidden or nearly so: its Kane energy 2|p|²/m is under 0.01 eV. The first transition at that point whose mean Kane energy is 1 eV or more lies 1.02 eV higher.", "Direct absorption that is under 1 per μm, but can still matter in a thick piece, begins at the least direct gap of 4.15 eV.", "The polarisations' onsets lie close together: their spread, from where one reaches 1 per μm to where all do, is 0.04 eV.", "Up to 11 eV, the mean ε₂, smoothed by 0.1 eV, has peaks of 6.2 at 5.8 eV, 1.5 at 7.9 eV and 4.8 at 10.2 eV.", "Spin–orbit coupling, which is left out, narrows the least direct gap by 0.05 eV, and may move the onsets by as much."]}, "run_times": {"this_property": ["HSE06 single point with band energies (9 atoms, 4×4×4 k-mesh, bands at 1 k-point): 17 s on 16 vCPUs (AMD EPYC).", "r²SCAN single point with independent-particle optics, 2 runs (9 atoms, 150 k-points): 15 s (1 k-point for the optics, 25 empty bands) and 9.6 min (37 empty bands, k·p interpolation between the k-points) on 4 vCPUs (AMD EPYC).", "Together these used 44 vCPU-minutes."]}}